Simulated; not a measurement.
{"formula": "ZnAlPSe", "space_group": "R3m", "property": "point defect", "of": {"defect": "Si on Al's site"}, "method": {"name": "r²SCAN supercell at one k-point, searched from several starting structures in PBEsol, corrected for its size, and set against HSE06's band edges", "program": "VASP 6.6.1, with our DFT code for the band edges and the permittivity, and pydefect 0.10.1 for the correction"}, "notes": ["Charges from +1 to −1 were calculated, in a supercell of 48 atoms whose images lie 10.4 Å apart. There, at one mean-value k-point, away from Γ, VASP relaxed 13 defect structures with PBEsol, and then, with r²SCAN, the best at each charge that the defect held. A relaxation stops, often at its first step in the second functional, once it is predicted to gain under 4 meV more in the first or 8 meV in the second, and that gain is counted. One that runs out of steps may have up to 50 meV left. The size correction (after Kumagai and Oba) uses a static permittivity of 9.4 to 9.6 by axis.", "The remaining notes are on the crystal's structure and ground state.", "The gap in r²SCAN is typically 20 to 30% too narrow, by our tests."], "caution": "Some of these results are doubtful; see the notes after them.", "values": {"host_band_gap_eV": 2.91, "stable_charges": null, "transition_levels": [{"charges": "+1/0", "above_valence_band_eV": null, "below_conduction_band_eV": null}, {"charges": "0/-1", "above_valence_band_eV": null, "below_conduction_band_eV": null}], "formation_energy_with_fermi_level_at_valence_band_top_eV": {"+1": -0.9, "0": null, "-1": 4.16}, "formation_energy_with_fermi_level_in_mid_gap_eV": null, "growth_for_these_energies": {"favours_the_defect": "most", "chemical_potentials_from_elements_at_0_K_eV": {"Si": 0.0, "Al": -0.99}, "in_equilibrium_with": ["the phases into which the crystal would decompose, in its place", "elemental Si", "solid AlP from the Materials Project", "solid ZnSe from the Materials Project", "solid ZnAl₂Se₄ from the Materials Project", "solid ZnSiP₂ from the Materials Project"]}, "unpaired_electrons": {"+1": 0, "0": 1, "-1": 0}}, "structure": {"cell": {"a": 3.924, "c": 19.337}, "sites": [["Zn", "3a", 0, 0, 0], ["Al", "3a", 0, 0, 0.4908], ["P", "3a", 0, 0, 0.1207], ["Se", "3a", 0, 0, 0.617]], "relaxed_in": "r²SCAN", "starting_structure": "a calculated one, made by putting other elements into a structure from the Materials Project or the Crystallography Open Database and relaxing it with the learned potential PET-OMat"}, "ground_state": {"method": "r²SCAN", "program": "our DFT code", "energy_above_hull_meV_per_atom": 9, "magnetic_order": "none"}, "notes_on_the_results": {"notes": ["Aligned by the mean electrostatic potential, HSE06's valence-band top lies 0.33 eV below r²SCAN's, and its conduction-band bottom 0.10 eV above r²SCAN's, whose gap is 2.49 eV with the supercell's settings. Unless it is said below, a deep level stays put while those edges move, so its depth changes by that edge's shift.", "At a charge of +1, it has 3 P at 2.29 Å and 1 Se at 2.37 Å, where Al had 3 P at 2.37 Å and 1 Se at 2.44 Å. At a charge of −1, it has 3 P at 2.34 Å, where Al had 3 P at 2.37 Å and 1 Se at 2.44 Å (of which 1 Se is now 3.59 Å away), and lies 1.2 Å off the site. At a charge of 0 the defect has the localised electron. 31% of its orbital is on one Si, with 23% on one Se and 9% on one P nearby. The Si's 3 bonds to P, of 2.29 Å, lengthen by 0.05 Å, and its bond to Se, of 2.37 Å, lengthens by 0.22 Å.", "These energies put the crystal 9 meV per atom above its competing phases of other formulas, which is within the functional's error, so it is taken as level with them, which narrows the chemical potentials' range or fixes them.", "The following capture's numbers are only for information, and aren't settled, since the energy of one of its two charges isn't. At a charge of 0 the defect can capture a hole from the valence-band top, which frees 2.44 eV. The atoms then move, by 3.1 amu^½ Å in mass-weighted distance, and give 0.47 eV to phonons, so the emission peaks at 1.97 eV. Of that relaxation, 0.08 eV is the correction for the cell's size, mostly for the ions' polarisation beyond it. The motion and its forces are only those within the cell. By the forces that set off that motion, the phonons' mean energy is 27 meV, and so the Huang–Rhys factor is 17. That makes the band 0.27 eV wide at half its height in the cold, and 0.38 eV at 300 K. The two states' parabolas cross 2.1 eV up, which is the classical barrier to capture without light. Any error in HSE06's gap passes into these energies.", "At a charge of 0 the electron is loosely trapped. In our tests such ones came out up to 1.1 eV deeper than in HSE06, so that charge's energy and levels aren't settled. That charge may be the lowest in mid-gap, so the energy there isn't settled.", "These numbers aren't settled, and are only for information. The charges that came out stable are +1, 0 and −1. With the Fermi level at the valence-band top, the formation energy came out at 1.54 eV at a charge of 0. A localised carrier's energy is from an orbital of the distorted cell without it, and moves with its band edge from r²SCAN to HSE06. Counted from the valence-band top, the runs put the level (+1/0) at 2.44 eV and the level (0/−1) at 2.61 eV. In mid-gap the formation energy came out at 0.55 eV.", "With the Fermi level less than 0.90 eV above the valence-band top its energy is below zero, so it would form until it had pushed the Fermi level back.", "Only the nearest neighbours are listed, so longer bonds may be left out. HSE06 often makes so wide a gap too narrow, by a few tenths of an eV or, in the widest, by over 2 eV, so levels may lie further from one edge or both than is given, and one just inside the true gap may be missed. The edges' error also passes into the formation energies of charged states, and of those with a shallow or localised carrier."], "on_the_method": {"known_error": "Twenty donors' levels were 0.15 eV from measured ones on average, but the seven deeper than 0.1 eV were 0.4 off and the worst 1.4; formation energies were 0.5 eV off for Schottky and Frenkel pairs, nearly all in halides, and a like calculation of neutral oxygen vacancies was 0.8 eV off."}}, "run_times": {"this_property": ["Our DFT code, r²SCAN single point (4 atoms, 108 k-points): 4 s on 4 vCPUs (Intel Xeon 6975P-C).", "Our DFT code, HSE06 single point (4 atoms, 108 k-points): 13 s on 16 vCPUs (AMD EPYC).", "Our DFT code, r²SCAN single point with band energies (4 atoms, 256 k-points, bands at 4 k-points): 7 s on 4 vCPUs (AMD EPYC).", "Our DFT code, r²SCAN DFPT Γ-point phonons, permittivity and Born charges with their ground state (4 atoms, 196 k-points, further k-points of its own for the field's response): 34 s on 4 vCPUs (AMD EPYC).", "pydefect, finite-size charge corrections, 15 runs: 2 to 3 s each on 4 vCPUs (AMD EPYC), summing to 34 s.", "Its runs, timed or not, include those on the perfect crystal, and any on an element, but not those behind its hull of competing phases."]}}